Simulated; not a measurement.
{"formula": "SrPdNpSe3", "space_group": "P2_1/m", "property": "orbital make-up of the electronic states", "method": {"name": "r²SCAN+rVV10, with Löwdin's projections of the states", "program": "our DFT code", "known_error": "In our tests on 61 crystals, our DFT code and VASP agreed within 0.05 eV on a centre and 1 point on a share nine times in ten, but another choice of orbitals often changes a share by 10 to 60% of itself, and typically moves a centre by 0.1 eV, or by 0.3 for an early metal's d and 0.7 for a metal's p."}, "notes": ["Our DFT code projects the states on free atoms' orbitals, made orthogonal by Löwdin's method, and our own script averages over energy, so counts and shares are approximate.", "A shell's centre is the mean energy of the middle 80% of its filled states, over all its element's atoms, and its marks are the means around their 10% and 90% points. Its count includes its share of the bonds, so a formally empty shell has one too.", "Energies are from the Fermi level, and states are counted down to −12 eV, or −17 for Np 6d and Se 4p. A shell may have gaps between its marks, so its centre is a mean and needn't be a level. Weight in a distant band can pull a mark far out, and the centre too.", "In reality the 5f states of Np are much changed by spin–orbit coupling and by correlation, which are left out, so their figures are only a rough guide.", "Densities of states are of both spins, and are converged to about 5%, except beside narrow peaks and in dips. Those at the Fermi level are averaged over about 0.1 eV, so beside a steep edge they take in its tail.", "The rest of the states lies in shells that aren't named, such as most elements' outer s, or in no orbital, as between the atoms. Most metals' empty p shells aren't projected on, so their neighbours' counts and shares take in part of that weight.", "The empty d shell of Sr is projected on for the shares, and not for the counts.", "The d shells of Sr and Np are wide enough to take in part of the neighbours' states, so their weight in the filled states and at the Fermi level can be too high.", "These states are calculated without spin–orbit coupling, which would split Se 4p.", "The remaining notes are on the crystal's structure and ground state.", "A partly filled 5f shell has several states in r²SCAN, and a calculation can end in one that is up to 0.1 eV per atom above the lowest, with another gap and another ranking of the magnetic orders. In our tests, r²SCAN's volumes for metals with moments on uranium, plutonium or americium ran from 6% too small to 15% too large.", "The ground state's moments on neptunium are the spins alone, without the orbital moments that spin–orbit coupling brings. The real moments on neptunium, and their order, may be quite different, and in many such metals they vanish.", "DFT can miss strong correlation in the 5f bands of neptunium, so the real states at the Fermi level may be quite different.", "r²SCAN+rVV10 can give a metal moments that are too large, or that the real one lacks, and can choose the wrong order."], "caution": "The crystal's structure or ground state is in some doubt; see the notes after the results.", "structure": {"cell": {"a": 8.496, "b": 4.141, "c": 9.16, "beta": 105.83}, "sites": [["Sr", "2e", 0.193, 0.25, 0.2343], ["Pd", "2e", 0.1016, 0.25, 0.5549], ["Np", "2e", 0.6838, 0.25, 0.1739], ["Se", "2e", 0.0952, 0.25, 0.8634], ["Se", "2e", 0.5633, 0.25, 0.8414], ["Se", "2e", 0.7502, 0.25, 0.489]], "relaxed_in": "r²SCAN+rVV10", "starting_structure": "a calculated one from the Alexandria database"}, "values": {"filled_shells": {"Pd 4d": {"electrons_per_atom": 9.2, "centre_eV": -2.38, "lower_mark_eV": -4.4, "upper_mark_eV": -0.8}, "Np 6d": {"electrons_per_atom": 2.2, "centre_eV": null, "lower_mark_eV": null, "upper_mark_eV": -1.3}, "Np 5f": {"electrons_per_atom": 4.1, "centre_eV": -0.89, "lower_mark_eV": -2.2, "upper_mark_eV": -0.4}, "Se 4p": {"electrons_per_atom": 4.7, "centre_eV": -3.06, "lower_mark_eV": -4.6, "upper_mark_eV": -1.2}}, "states_at_the_fermi_level_per_eV_per_atom": 0.16, "mean_states_per_eV_per_atom_in_ranges_from_the_fermi_level": {"−1.5 to 0 eV": 0.9, "−0.3 to 0 eV": 0.43, "0 to 0.3 eV": 0.29, "0 to 1.5 eV": 0.43}, "shares_at_the_fermi_level_percent": {"Np 5f": 34, "Pd 4d": 29, "Se 4p": 27, "Np 6d": 4, "Sr 4d": 3, "the rest": 3}, "states_at_the_fermi_level_per_eV_per_atom_of_its_element": {"Sr 4d": 0.024, "Pd 4d": 0.28, "Np 6d": 0.042, "Np 5f": 0.32, "Se 4p": 0.085}}, "ground_state": {"method": "r²SCAN+rVV10", "program": "our DFT code", "energy_above_hull_meV_per_atom": 42, "magnetic_order": "ferromagnetic", "kind_of_order_is_decided_in_this_method": false}, "notes_on_the_results": {"notes": ["Part of Np 6d lies far down, among the s bands, which pull its lower mark down to −12.8 eV, and can pull its centre too, which comes out at −4.20 eV, so neither is given as a value.", "Within 1.5 eV of the Fermi level the density of states, per eV and atom and averaged over about 0.1 eV, is highest (1.68) at −0.90 eV. It stays above half of that from −1.13 to −0.38 eV. Within 1.5 eV of the Fermi level it is lowest (0.087) at +0.55 eV.", "The remaining notes are on the crystal's structure and ground state.", "The magnetic order is undecided, since an order that lay near or below parallel spins in rougher runs has no final run on this structure.", "A distortion to a lower symmetry strains the crystal by up to 0.3% and shifts atoms by up to 0.01 Å, which is averaged out in the structure that is given."]}, "run_times": {"this_property": ["Our DFT code, r²SCAN+rVV10 single point with density of states, with its SCF unconverged, 2 runs (24 atoms, 100 k-points, 8×8×8 k-mesh for the density of states, spin-polarised): 18 to 21 min each on 16 vCPUs (Intel Xeon).", "Our DFT code, r²SCAN+rVV10 single point with density of states, 2 runs (24 atoms, 100 k-points, 8×8×8 k-mesh for the density of states, spin-polarised): 50 to 65 min each on 32 vCPUs (Intel Xeon).", "Together these used 72 vCPU-hours.", "Of these, the runs added for the analysis of the shells (methods run: r²SCAN+rVV10) used 40 vCPU-hours.", "Of these, the runs added for the analysis of the Fermi level (methods run: r²SCAN+rVV10) used 32 vCPU-hours.", "A calculation may also rest on runs that weren't added for it."]}}